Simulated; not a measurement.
{"formula": "Rb2Sn(IO3)6", "space_group": "R-3", "property": "lattice thermal conductivity", "of": {"temperature_K": 300}, "method": {"name": "the phonons' Boltzmann equation with three-phonon, four-phonon and isotope scattering, and wave-like tunnelling between branches, on forces from r²SCAN", "program": "The DFT code, phono3py 4.13 and FourPhonon 1.3, with our own scripts for the force constants", "known_error": "In our test of r²SCAN near 300 K on 44 crystals that are bonded in three dimensions, it lay typically 13% above single crystals' measured values and 50% above polycrystals', and one in ten was off by a factor of 2."}, "notes": ["The crystal is taken as perfectly ordered, and any mixing of its elements on one kind of site, as in a solid solution, would usually lower the conductivity, and greatly if their masses differ widely.", "The conductivity is a mean over directions, for the perfect lattice as it is at 0 K, whether or not that survives to this temperature.", "The force constants were fitted to the forces in 52 randomly displaced supercells, with Born charges found by perturbation theory with r²SCAN.", "The strongest bonds set the cubic forces' share, which says little of a loosely held atom.", "The carriers' medians are weighted by the heat that each mode carries, and that of the free path needn't be the product of the other two. These medians follow whichever modes still carry the heat, so more scattering can raise them.", "Branches are counted from the lowest at each wavevector.", "The phonons' mesh has 375 wavevectors, and a listed mode's share of the heat is that of all its equivalent wavevectors together. The modes nearest Γ also stand for the longer waves that the mesh misses, so their shares, and those of the lowest frequencies, depend on the mesh.", "Tunnelling between branches is in the conductivity, and is left out of the shares of the heat and of the medians.", "An element's sites are numbered in the order in which the structure lists them.", "Wavevectors q are in the reciprocal axes of the conventional cell.", "The values leave out spin–orbit coupling.", "The remaining notes are on the crystal's structure and ground state.", "The gap in r²SCAN is typically 20 to 30% too narrow, by our tests."], "values": {"conductivity_W_per_m_K": 1.3, "conductivity_by_axis_W_per_m_K": {"a": 1.2, "b": 1.2, "c": 1.3}, "isotopically_pure_conductivity_W_per_m_K": 1.3, "conductivity_in_100_nm_grains_W_per_m_K": 1.1, "conductivity_by_axis_within_one_100_nm_grain_W_per_m_K": {"a": 1.1, "b": 1.1, "c": 1.1}, "frequency_below_which_heat_is_carried_in_100_nm_grains_cm-1": {"50%": 39, "90%": 181}, "percent_of_heat_by_the_lowest_three_branches_in_100_nm_grains": 65, "lattice_thermal_diffusivity_mm2_per_s": 0.64, "isochoric_heat_capacity_MJ_per_m3_K": 1.98, "heat_carriers": {"median_free_path_nm": 16, "median_speed_km_per_s": 1.9, "median_lifetime_ps": 7.4, "percent_of_heat_capacity_that_carries_half_the_heat": 0.7}, "frequency_below_which_heat_is_carried_cm-1": {"50%": 34, "90%": 151}, "percent_of_heat_by_frequency_cm-1": {"0 to 50": 71, "50 to 100": 14, "100 to 150": 5, "150 to 200": 3, "200 to 250": 1, "250 to 300": 1, "300 to 350": 1, "over 350": 4}, "percent_of_heat_by_branch": {"1": 24, "2": 26, "3": 22, "4": 2, "5": 2, "6": 1, "7 to 81": 24}, "modes_that_carry_the_most_heat": [{"branch": 3, "at": "q = (1/5, 0, 0)", "equivalent_wavevectors": 6, "frequency_cm-1": 24, "speed_km_per_s": 3.4, "lifetime_ps": 19, "percent_of_heat": 6.5}, {"branch": 2, "at": "q = (1/5, 0, 0)", "equivalent_wavevectors": 6, "frequency_cm-1": 14, "speed_km_per_s": 2.1, "lifetime_ps": 32, "percent_of_heat": 4.3}, {"branch": 1, "at": "q = (1/5, 0, 0)", "equivalent_wavevectors": 6, "frequency_cm-1": 13, "speed_km_per_s": 1.9, "lifetime_ps": 29, "percent_of_heat": 3.1}, {"branch": 3, "at": "q = (1/5, 0, 1/5)", "equivalent_wavevectors": 6, "frequency_cm-1": 29, "speed_km_per_s": 3.2, "lifetime_ps": 12, "percent_of_heat": 3.1}, {"branch": 1, "at": "q = (0, 1/5, 1/5)", "equivalent_wavevectors": 6, "frequency_cm-1": 17, "speed_km_per_s": 2.1, "lifetime_ps": 26, "percent_of_heat": 2.7}, {"branch": 3, "at": "q = (0, 1/5, 1/5)", "equivalent_wavevectors": 6, "frequency_cm-1": 29, "speed_km_per_s": 3.2, "lifetime_ps": 11, "percent_of_heat": 2.7}, {"branch": 2, "at": "q = (0, 1/5, 1/5)", "equivalent_wavevectors": 6, "frequency_cm-1": 20, "speed_km_per_s": 2.2, "lifetime_ps": 21, "percent_of_heat": 2.5}, {"branch": 2, "at": "q = (1/5, 0, 1/5)", "equivalent_wavevectors": 6, "frequency_cm-1": 20, "speed_km_per_s": 2.1, "lifetime_ps": 18, "percent_of_heat": 2.1}], "heat_capacity_weighted_anharmonic_linewidth_percent_of_frequency": 2.9, "cubic_forces_at_classical_thermal_displacements_percent_of_harmonic": 16, "four_phonon_percent_of_heat_carrying_phonons_scattering": 10, "tunnelling_percent_of_conductivity": 25}, "structure": {"cell": {"a": 11.523, "c": 11.563}, "sites": [["Rb", "6c", 0, 0, 0.334], ["Sn", "3a", 0, 0, 0], ["I", "18f", 0.0177, 0.4033, 0.7786], ["O", "18f", 0.043, 0.5733, 0.3588], ["O", "18f", 0.0637, 0.1589, 0.1116], ["O", "18f", 0.0669, 0.5433, 0.1223]], "relaxed_in": "r²SCAN", "starting_structure": "a calculated one from the Materials Cloud three-dimensional crystals database, as copied in the data set Massive Atomic Diversity"}, "ground_state": {"method": "r²SCAN", "program": "dft", "energy_above_hull_meV_per_atom": 0, "magnetic_order": "none"}, "notes_on_the_results": {"notes": ["The conductivity would be 9% higher without four-phonon scattering, and unchanged in the relaxation-time approximation.", "Our own correction for the longest sound waves, which phono3py's mesh samples poorly, gives 11% of the conductivity.", "The grains' walls are taken to scatter every phonon. The conductivity in grains includes 0.31 W/(m K) of tunnelling, which was calculated again with the walls' scattering added to the modes' widths. The values by axis within one grain include tunnelling.", "Tunnelling isn't calculated again for the mean values without four-phonon scattering and with one isotope of each element, but is held at 0.31 W/(m K).", "By the fitted force constants, the lowest optical mode at Γ is 52 cm⁻¹, moving the atoms mostly perpendicular to c, with 67% of its kinetic energy on I and 32% on O (22% on O2); and the lowest mode of the waves that double the cell, at q = (1/2, 0, 1/2), is 39 cm⁻¹, with 56% of its kinetic energy on I and 35% on O (13% on O3 and 12% on O2). Under 40 cm⁻¹ the fit can be off by tens of cm⁻¹, and can hide a weak instability. A mode can be low because its atoms are heavy, so these shares needn't show which atom is held most loosely.", "A separate calculation of its harmonic spectrum, by frozen waves, found no imaginary mode at its own wavevectors."]}, "run_times": {"this_property": ["Drawing of randomly displaced supercells: 2 s on 4 vCPUs (AMD EPYC).", "r²SCAN single point, 56 runs: from 10 s (81 atoms, 4 k-points) to 37 s (135 atoms, 4 k-points) on 16 vCPUs, summing to 18 min.", "r²SCAN DFPT permittivity and Born charges with their ground state (27 atoms, 3×3×3 k-mesh, further k-points of its own for the field's response): 21 s on 16 vCPUs (AMD EPYC).", "phono3py and FourPhonon, phonon Boltzmann transport with three-phonon scattering and randomly sampled four-phonon processes, after a fit of force constants to given forces (27 atoms, 375 three-phonon q-points): 7.4 min on 16 vCPUs (AMD EPYC).", "Together these used 7.0 vCPU-hours."]}}